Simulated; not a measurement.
{"formula": "LaZrTaIr2", "space_group": "I-4m2", "property": "plasma frequency and Fermi velocity", "method": {"name": "r²SCAN", "program": "The DFT code and BoltzTraP2 26.3.1", "known_error": "In our tests on 28 metals, its plasma frequencies missed the measured ones by 13% in the median and were mostly too high, most of all in the magnets Fe and FeSn, at 1.7 and 2.6 times the measured."}, "notes": ["BoltzTraP2 interpolated the bands from 2767 irreducible k-points. The sums over the Fermi surface are at 300 K, without spin–orbit coupling. The plasma frequency is Drude's, unscreened. All electrons are taken to have one mean free path λ, which isn't calculated. Correlations that make electrons heavier are left out."], "structure": {"cell": {"a": 4.524, "c": 10.712}, "sites": [["La", "2a", 0, 0, 0], ["Zr", "2c", 0, 0.5, 0.25], ["Ta", "2d", 0, 0.5, 0.75], ["Ir", "4e", 0, 0, 0.3756]], "relaxed_in": "r²SCAN", "starting_structure": "a calculated one from the Alexandria database"}, "values": {"plasma_frequency_eV": 4.05, "rms_fermi_velocity_1e5_m_per_s": 5.05, "resistivity_times_mean_free_path_1e-16_ohm_m2": 15.5, "lowest_plasma_frequency_eV": 2.86, "highest_plasma_frequency_eV": 4.53, "resistivity_times_mean_free_path_along_best_axis_1e-16_ohm_m2": 12.6, "resistivity_times_mean_free_path_along_worst_axis_1e-16_ohm_m2": 28.4}, "ground_state": {"method": "r²SCAN", "program": "dft", "energy_above_hull_meV_per_atom": 7, "magnetic_order": "none"}, "notes_on_the_results": {"notes": ["The plasma frequency is 4.53 eV in the ab plane and 2.86 along c, with a root mean square of 4.05. On their own k-mesh, these sums have 0.54 states per eV and atom at the Fermi level.", "The resistivity times λ is 12.6 × 10⁻¹⁶ Ω m² in the ab plane and 28.4 along c, with a harmonic mean of 15.5."]}, "run_times": {"this_property": ["r²SCAN single point with band energies, 7 runs (5 atoms, 400 k-points): from 13 s (bands at 66 k-points) to 35 s (bands at 320 k-points) on 4 vCPUs (AMD EPYC), summing to 3.2 min.", "r²SCAN single point with band energies, 3 runs (5 atoms, 400 k-points): from 23 s (bands at 1,383 k-points) to 31 s (bands at 1,384 k-points) on 16 vCPUs (AMD EPYC), summing to 78 s.", "BoltzTraP2, band interpolation and Boltzmann transport, 5 runs (5 atoms, 4 bands): from 3 s (66 irreducible k-points) to 61 s (2,767 irreducible k-points) on 4 vCPUs (AMD EPYC), summing to 85 s.", "Together these used 39 vCPU-minutes."]}}